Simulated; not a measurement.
{"formula": "Sb2(SO4)3", "space_group": "R-3", "property": "lattice thermal conductivity", "of": {"temperature_K": 300}, "method": {"name": "the phonons' Boltzmann equation by relaxation times, with three-phonon and isotope scattering, and wave-like tunnelling between branches, on forces from r²SCAN", "program": "The DFT code and phono3py 4.13, with our own scripts for the force constants", "known_error": "In our tests near 300 K, some in PBEsol, crystals that were too anharmonic for this method or had imaginary modes came out at 0.3 to 4 times the measured value."}, "notes": ["The crystal is taken as perfectly ordered, and any mixing of its elements on one kind of site, as in a solid solution, would usually lower the conductivity, and greatly if their masses differ widely.", "An element's sites are numbered in the order in which the structure lists them.", "Wavevectors q are in the reciprocal axes of the conventional cell.", "The values leave out spin–orbit coupling.", "The remaining notes are on the crystal's structure and ground state.", "The gap in r²SCAN is typically 20 to 30% too narrow, by our tests.", "With spin–orbit coupling a gap in r²SCAN is usually too narrow, so it needn't be nearer the real one than the gap without."], "caution": "Some of these results are doubtful; see the notes after them.", "structure": {"cell": {"a": 9.461, "c": 20.737}, "sites": [["Sb", "6c", 0, 0, 0.1294], ["Sb", "6c", 0, 0, 0.3618], ["S", "18f", 0.0092, 0.2602, 0.2504], ["O", "18f", 0.0109, 0.7612, 0.0858], ["O", "18f", -0.008, 0.1757, 0.187], ["O", "18f", 0.0355, 0.5217, 0.0687], ["O", "18f", 0.0713, 0.8744, 0.6996]], "relaxed_in": "r²SCAN", "starting_structure": "a calculated one from the Alexandria database"}, "values": {"conductivity_W_per_m_K": null}, "ground_state": {"method": "r²SCAN", "program": "dft", "energy_above_hull_meV_per_atom": 21, "magnetic_order": "none"}, "notes_on_the_results": {"notes": ["The conductivity isn't settled, since the fitted force constants give imaginary phonons, among them one of 10i cm⁻¹ at q = (1/3, 1/12, 0) (in the Brillouin zone of R-3), with 46% of its kinetic energy on O (14% on O1 and 13% on O3), 35% on Sb (20% on Sb1 and 15% on Sb2) and 19% on S, which may be the fit's error or a real instability.", "With the imaginary modes simply left out, phono3py gives 1.6 W/(m K) at 300 K, as a mean over directions, with principal values from 1.5 to 1.7. That is by relaxation times and tunnelling, and without four-phonon scattering. It may be far off, and counts as no value. In our test in DFT, five real crystals with modes of up to 110i cm⁻¹ came out at 0.3 to 1.9 times their measured conductivities.", "Its harmonic spectrum, by frozen waves, leaves it unsettled whether any mode is imaginary. The lowest came out at 12i cm⁻¹ at q = (1/2, 0, 1/2).", "The remaining notes are on the crystal's structure and ground state.", "The crystal lies 21 meV per atom above another structure of this formula, one from OQMD in space group P2_1/c."]}, "run_times": {"this_property": ["Drawing of randomly displaced supercells: 4 s on 4 vCPUs (AMD EPYC).", "r²SCAN single point, 52 runs: from 10 s (102 atoms, 2 k-points) to 1.9 min (170 atoms, 4 k-points) on 16 vCPUs, summing to 25 min.", "r²SCAN DFPT permittivity and Born charges with their ground state (34 atoms, 3×3×3 k-mesh, further k-points of its own for the field's response): 58 s on 16 vCPUs (Intel Xeon).", "phono3py, harmonic phonons, after a fit of force constants to given forces (34 atoms, 225 q-points): 3.9 min on 16 vCPUs (AMD EPYC).", "phono3py, phonon Boltzmann transport by relaxation times with three-phonon scattering, after a fit of force constants to given forces (34 atoms, 225 q-points): 8.9 min on 16 vCPUs (AMD EPYC).", "Together these used 10 vCPU-hours."]}}